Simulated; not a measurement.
{"formula": "Al2Te3", "space_group": "Cc", "property": "refractive index and optical absorption", "method": {"name": "r²SCAN+rVV10 by independent particles, moved to HSE06's gap, without excitons, local fields, phonons or spin–orbit coupling", "program": "dft", "known_error": "In our tests on 54 crystals with direct gaps over 1.2 eV, it missed the refractive index measured below the gap by 3% on average, while Abbe numbers were about a quarter too high, and absorption near the edge was often only half the measured."}, "notes": ["If p, d or f levels of Te form a band edge, spin–orbit coupling mixes them, which can brighten a weak or forbidden transition, though not one that parity forbids, and can shrink the spread between polarisations.", "The onsets share the error of HSE06's gap. In our tests on 150 semiconductors to which it gave 1 to 4 eV, HSE06 missed the measured gap by 0.3 eV on average, and was up to about 1 eV too narrow in ionic ones.", "Coordinates of k are in the reciprocal axes of the conventional cell.", "The remaining notes are on the crystal's structure and ground state.", "The gap in r²SCAN+rVV10 is typically 20 to 30% too narrow, by our tests.", "With spin–orbit coupling a gap in r²SCAN+rVV10 is usually too narrow, so it needn't be nearer the real one than the gap without."], "structure": {"cell": {"a": 7.265, "b": 12.728, "c": 7.241, "beta": 108.63}, "sites": [["Al", "4a", 0, 0.0856, 0], ["Al", "4a", 0.0299, 0.2511, 0.5024], ["Te", "4a", 0.1306, 0.4175, 0.3615], ["Te", "4a", 0.1416, 0.2595, 0.89], ["Te", "4a", 0.1654, 0.0783, 0.3856]], "relaxed_in": "r²SCAN+rVV10", "starting_structure": "a calculated one from the Alexandria database"}, "values": {"refractive_index_at_long_wavelengths": 2.71, "electronic_permittivity": 7.36, "refractive_index_at_589_nm": 3.0, "refractive_index_at_589_nm_by_polarisation": {"nearly perpendicular to the bc plane": 2.97, "along b": 2.98, "at 7° from c": 3.03}, "birefringence_at_long_wavelengths": 0.013, "birefringence_at_589_nm": 0.061, "abbe_number": null, "onset_of_direct_absorption_at_1_per_μm_eV": 2.55, "onset_above_band_gap_eV": 0.39, "onset_of_direct_absorption_at_10_per_μm_eV": 2.95, "direct_absorption_at_589_nm_per_μm": 0, "efficiency_of_an_ideal_solar_cell_0.5_μm_thick_by_direct_absorption_percent": 10.0}, "ground_state": {"method": "r²SCAN+rVV10", "program": "dft", "energy_above_hull_meV_per_atom": 0, "magnetic_order": "none"}, "notes_on_the_results": {"notes": ["Every transition is moved up by 0.39 eV, which makes the least direct gap 2.25 eV, as in HSE06. The band gap in HSE06 is 2.16 eV, and without phonons nothing is absorbed between the two.", "The transition across r²SCAN+rVV10's least direct gap, at the zone-boundary point k = (0, 1, 0), is forbidden or nearly so: its Kane energy 2|p|²/m is under 0.01 eV. The first transition at that point whose mean Kane energy is 1 eV or more lies 1.34 eV higher.", "Direct absorption that is under 1 per μm, but can still matter in a thick piece, begins at the least direct gap of 2.25 eV.", "Some polarisation reaches 1 per μm at 2.46 eV, and at 2.77 eV all of them do, a spread of 0.31 eV. The first polarisation lies at 6° from c and the last at 33° from a, 81° apart.", "Up to 9 eV, the mean ε₂, smoothed by 0.1 eV, has a peak of 17 at 5.3 eV.", "The mean index rises by 0.3189 from 656 to 486 nm, for an Abbe number of 6.3, which doesn't count, since the crystal absorbs at or near those wavelengths.", "Sunlight (AM1.5G) offers 11.4 mA/cm² above the band gap of 2.16 eV, of which a film 500 nm thick on a mirror, with no reflection at its front, absorbs 5.9 by direct transitions. With only the radiative loss of a perfect absorber with that gap, a film's efficiency would be 10.0%.", "Spin–orbit coupling, which is left out, narrows the band gap by 0.17 eV, but hardly changes the least direct one."]}, "run_times": {"this_property": ["HSE06 single point with band energies (10 atoms, 36 k-points, bands at 4 k-points): 34 s on 16 vCPUs (AMD EPYC).", "r²SCAN+rVV10 single point with independent-particle optics, 2 runs (10 atoms, 60 k-points): 38 s (1 k-point for the optics, 20 empty bands) and 8.9 min (56 empty bands, k·p interpolation between the k-points) on 4 vCPUs (AMD EPYC).", "Together these used 47 vCPU-minutes."]}}